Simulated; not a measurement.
{"formula": "MoAl5", "space_group": "P6_322", "property": "electron–phonon coupling and superconductivity", "method": {"name": "Harmonic phonons and their coupling to the electrons by linear response in r²SCAN, without spin–orbit coupling, and then the isotropic Eliashberg equations, with an assumed μ* of 0.13, the conventional value (arXiv:cond-mat/9604124), which we take at the phonons' root mean square energy", "program": "dft", "known_error": "In our tests on 39 superconductors it gave 0.3 to 5.5 times the measured transition temperature, and typically 1.3 times, on 20 its λ was typically 1.5 times the value inferred from experiment, and a few metals that hardly superconduct, or don't, got transitions of up to 12 K."}, "notes": ["The mesh of phonons stands for a supercell 15 Å wide. The electrons' smearing of 0.4 eV, with which the phonons were calculated, can hide a weak charge-density wave. For the sums over the Fermi surface, the phonons and their coupling were interpolated onto a much denser mesh.", "With an eighth of the points on the mesh for the Fermi surface, λ comes out within 1%. The full mesh's density of states is within 3% of the converged one. The phonons' own mesh wasn't refined. At q = (0.5, 0, 0) and q = (0.5, 0, 0.5) in the reciprocal axes of the cell that is given, where a distortion would double the primitive cell, the phonons are merely interpolated, so an instability there could be missed.", "A transition temperature of zero means that none was found down to 0.1 K."], "values": {"electron_phonon_coupling_lambda": 0.16, "lambda_by_the_element_that_moves": {"Mo": 0.04, "Al": 0.12}, "three_lowest_branches_share_of_lambda_percent": 11, "most_strongly_coupled_share_of_the_zone_that_gives_half_of_lambda_percent": 45, "superconducting_temperature_K": 0.0, "superconducting_temperature_at_other_mu_star_K": {"0.10": 0, "0.16": 0}, "superconducting_temperature_anisotropic_K": 0.0, "sommerfeld_coefficient_with_phonon_enhancement_mJ_per_K2_per_mol_of_formula_units": 2.6, "states_of_both_spins_at_fermi_level_per_eV_per_atom": 0.16, "plasma_energy_eV": 3.8, "root_mean_square_fermi_speed_1e6_m_per_s": 0.72, "coupling_weighted_logarithmic_mean_phonon_energy_meV": 29, "coupling_weighted_root_mean_square_phonon_energy_meV": 32, "lambda_times_mean_square_phonon_energy_meV2": 170, "phonon_energy_below_which_half_of_lambda_lies_meV": 30, "highest_phonon_energy_meV": 52}, "structure": {"cell": {"a": 4.872, "c": 8.835}, "sites": [["Mo", "2c", "1/3", "2/3", 0.25], ["Al", "2b", 0, 0, 0.25], ["Al", "2d", "1/3", "2/3", 0.75], ["Al", "6g", 0.6626, 0, 0]], "relaxed_in": "r²SCAN", "starting_structure": "a measured one from the Crystallography Open Database"}, "ground_state": {"method": "r²SCAN", "program": "dft", "energy_above_hull_meV_per_atom": 0, "magnetic_order": "none"}, "run_times": {"this_property": ["r²SCAN single point, 2 runs (12 atoms): 6 s (75 k-points) and 19 s (600 k-points) on 4 vCPUs (AMD EPYC).", "r²SCAN relaxation (12 atoms, 320 k-points, 4 steps): 8 s on 16 vCPUs (AMD EPYC).", "r²SCAN DFPT electron–phonon coupling with its ground state, Boltzmann resistivity and Eliashberg equations (12 atoms, 144 k-points, 18-point q-mesh, 3,888-point fine k- and q-mesh): 65 min on 60 vCPUs (Intel Xeon).", "Together these used 65 vCPU-hours."]}}